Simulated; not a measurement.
{"formula": "Zr2ON2", "space_group": "P1", "property": "spin–orbit splittings at the band edges", "method": {"name": "r²SCAN with spin–orbit coupling", "program": "dft", "known_error": "In our tests on 11 semiconductors with no atom heavier than tellurium, r²SCAN's split-off energies were typically 5% under the measured ones (in Carrier and Wei, arXiv:cond-mat/0403409), while its gaps are usually too narrow, and its spin splittings have had only one test against measurement (Sakano et al., arXiv:1205.3005)."}, "notes": ["The bands, and so the gap, were made self-consistent with spin–orbit coupling, with no atom moved.", "Coordinates of k are in the reciprocal axes of the conventional cell.", "The remaining notes are on the crystal's structure and ground state.", "The gap in r²SCAN is typically 20 to 30% too narrow, by our tests."], "caution": "The crystal's structure or ground state is in some doubt; see the notes after the results.", "structure": {"cell": {"a": 8.772, "b": 8.79, "c": 8.79, "alpha": 109.54, "beta": 109.58, "gamma": 109.24}, "sites": [["Zr", "1a", 0, 0, 0], ["Zr", "1a", 0.0068, 0.5084, 0.5048], ["Zr", "1a", 0.0382, 0.2218, 0.7487], ["Zr", "1a", 0.2224, 0.6781, 0.959], ["Zr", "1a", 0.2477, 0.9625, 0.7192], ["Zr", "1a", 0.256, 0.4627, 0.2156], ["Zr", "1a", 0.2833, 0.2532, 0.4573], ["Zr", "1a", 0.4656, 0.7121, 0.6812], ["Zr", "1a", 0.5044, 0.4338, 0.9285], ["Zr", "1a", 0.5115, 0.9443, 0.4224], ["Zr", "1a", 0.5323, 0.2202, 0.2489], ["Zr", "1a", 0.7083, 0.185, 0.9609], ["Zr", "1a", 0.7449, 0.46, 0.706], ["Zr", "1a", 0.7537, 0.9701, 0.2119], ["Zr", "1a", 0.799, 0.7573, 0.4739], ["Zr", "1a", 0.9705, 0.7193, 0.1848], ["O", "1a", 0.2194, 0.7083, 0.2242], ["O", "1a", 0.2398, 0.1971, 0.6708], ["O", "1a", 0.4912, 0.9791, 0.6772], ["O", "1a", 0.5199, 0.6975, 0.4498], ["O", "1a", 0.7074, 0.6977, 0.1775], ["O", "1a", 0.7987, 0.2406, 0.2464], ["O", "1a", 0.9835, 0.2445, 0.9767], ["O", "1a", 0.9979, 0.7444, 0.9459], ["N", "1a", 0.0168, 0.9573, 0.7511], ["N", "1a", 0.0247, 0.9988, 0.2609], ["N", "1a", 0.0262, 0.7348, 0.4419], ["N", "1a", 0.2036, 0.4568, 0.4345], ["N", "1a", 0.267, 0.743, 0.7593], ["N", "1a", 0.285, 0.2324, 0.202], ["N", "1a", 0.3017, 0.4817, 0.9908], ["N", "1a", 0.4823, 0.2053, 0.9818], ["N", "1a", 0.4821, 0.9363, 0.1691], ["N", "1a", 0.5148, 0.1959, 0.4905], ["N", "1a", 0.523, 0.5135, 0.7274], ["N", "1a", 0.7228, 0.9309, 0.9422], ["N", "1a", 0.7367, 0.5029, 0.4732], ["N", "1a", 0.773, 0.4391, 0.959], ["N", "1a", 0.7863, 0.0122, 0.4854], ["N", "1a", 0.9814, 0.425, 0.7029]], "relaxed_in": "r²SCAN", "starting_structure": "a calculated one from the Materials Project"}, "values": {"r²SCAN_gap_without_the_coupling_eV": 2.05, "r²SCAN_gap_with_the_coupling_eV": 2.05, "valence_top_at": "near k = (0.21, 0.21, −0.21)", "conduction_bottom_at": "Γ", "valence_spin_splitting_meV": 5, "conduction_spin_splitting_meV": 0, "conduction_spin_splitting_coefficient_α_eV_Å": "under 0.05"}, "ground_state": {"method": "r²SCAN", "program": "dft", "energy_above_hull_meV_per_atom": 6, "magnetic_order": "none"}, "notes_on_the_results": {"notes": ["Without the coupling, neither edge is a threefold level that lies clear of the other bands, so no split-off energy is given.", "Spins at the valence edge: the band's two branches lie 4.7 meV apart. The edge is a valley away from the k-points at which time reversal makes them meet, so it has no linear coefficient.", "Spins at the conduction edge: the band's two branches lie within 1 meV of each other. Near Γ they have no splitting that is linear in k, or one with a coefficient under 0.05 eV Å. The fit gives about 0.017, which is too small to be resolved here.", "The remaining notes are on the crystal's structure and ground state.", "The crystal lies 6 meV per atom above another structure of this formula, one from the Materials Project in space group P1 too but with its atoms arranged differently."]}, "run_times": {"this_property": ["r²SCAN+SOC single point with band energies (40 atoms, 3×3×3 k-mesh, with a search for the band edges over many further k-points): 5.6 min on 16 vCPUs (Intel Xeon)."]}}